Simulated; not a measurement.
{"formula": "Yb8Tl3", "space_group": "P-1", "property": "a calculation that gave no result", "of": {"calculation": "a core-hole calculation", "settings": {"element": "Tl"}}, "method": {"name": "a core-hole calculation in r²SCAN, for the crystal as relaxed in r²SCAN", "program": "VASP 6.6.1"}, "notes": ["The remaining notes are on the crystal's structure and ground state.", "r²SCAN binds trivalent Yb too weakly, by about 0.6 eV for each Yb atom beyond its usual error, and divalent YbCl₂ by 0.4, in our tests against measurement. It also puts Yb's filled 4f levels too high, which narrows the gap of a compound of divalent Yb or closes it."], "caution": "The crystal's structure or ground state is in some doubt; see the notes after the results.", "structure": {"cell": {"a": 9.307, "b": 9.347, "c": 9.462, "alpha": 98.95, "beta": 101.22, "gamma": 119.66}, "sites": [["Yb", "2i", 0.0353, 0.7032, 0.1476], ["Yb", "2i", 0.0312, 0.7006, 0.7909], ["Yb", "2i", 0.1706, 0.1184, 0.386], ["Yb", "2i", 0.2016, 0.4945, 0.6158], ["Yb", "2i", 0.2687, 0.1552, 0.7934], ["Yb", "2i", 0.3798, 0.3988, 0.1441], ["Yb", "2i", 0.4188, 0.7673, 0.3916], ["Yb", "2i", 0.4624, 0.0619, 0.173], ["Tl", "1a", 0, 0, 0], ["Tl", "1h", 0.5, 0.5, 0.5], ["Tl", "2i", 0.1764, 0.8378, 0.5273], ["Tl", "2i", 0.3274, 0.6627, 0.9999]], "relaxed_in": "r²SCAN", "starting_structure": "a calculated one from the Materials Project"}, "ground_state": {"method": "r²SCAN", "program": "our DFT code", "energy_above_hull_meV_per_atom": 20, "magnetic_order": "none"}, "notes_on_the_results": {"notes": ["It was stopped before it finished.", "The remaining notes are on the crystal's structure and ground state.", "Spin–orbit coupling takes the ground state's density of states at the Fermi level from 0.86 to 4.27 per eV per atom. So large a change may come from a sharp peak, and is then unreliable."]}, "run_times": {"this_calculation": ["VASP, r²SCAN ground state with its core levels, unfinished (22 atoms, 180 k-points): 16 h on 16 vCPUs (AMD EPYC)."]}}